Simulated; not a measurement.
{"series": "Loss of C2H4 from M(NMe2)4(C2H4) as a neutral molecule, in the gas", "what_changes": "the central atom, M", "about": "These values are gathered from the members' own records, and the series may have further members that aren't given here. A pair of members is compared in the methods that have both. The methods disagree on it if two put it in opposite orders, each by more than any stated margin, and it's otherwise too close to tell if one is within that margin. Signs are counted likewise. A percentage is null where the mean size is within the margin. Agreement between methods doesn't show that they're right.", "quantities": [{"quantity": "the reaction's enthalpy at 298 K, in kJ/mol", "methods_and_checks": ["Single points, in Gaussian bases, on PBE0-D3(BJ) structures, with shared vibrational and spin–orbit terms. CCSD(T) is in a triple-zeta basis, with MP2's correction to quadruple zeta. A member may never have been made. The check that follows covers only the members that are marked as within it. On 25 measured binding enthalpies of neutral ligands (mostly CO on transition metals, and amines and ethers on group 13), ωB97M-V is off by a mean of 13 kJ/mol (12%), and misses the marks that were set beforehand."], "members": [{"member": "Ti(NMe2)4(C2H4)", "note": "In the lowest form found, C2H4 is only loosely held, over 1.3 times the sum of the covalent radii from the centre.", "ωB97M-V": 11.4, "PBE0-D3(BJ)": 12.1, "r²SCAN-D4": 10.3, "ωB97M(2)": 10.6, "CCSD(T)": 12.4}, {"member": "Zr(NMe2)4(C2H4)", "note": "In the lowest form found, C2H4 is only loosely held, over 1.3 times the sum of the covalent radii from the centre.", "ωB97M-V": 12.9, "PBE0-D3(BJ)": 13.5, "r²SCAN-D4": 11.5, "ωB97M(2)": 11.4, "CCSD(T)": 13.0}, {"member": "Hf(NMe2)4(C2H4)", "note": "In the lowest form found, C2H4 is only loosely held, over 1.3 times the sum of the covalent radii from the centre.", "ωB97M-V": 12.7, "PBE0-D3(BJ)": 13.1, "r²SCAN-D4": 10.9, "ωB97M(2)": 11.6, "CCSD(T)": 12.5}], "agreement": {"margin": 4.0, "all methods": {"on_each_member's_sign": {"agree": 3, "disagree": 0}, "on_each_pair's_order": {"agree": 0, "disagree": 0, "too_close_to_tell": 3}}, "PBE0-D3(BJ) against ωB97M-V": {"on_each_member's_sign": {"agree": 3, "disagree": 0}, "on_each_pair's_order": {"agree": 0, "disagree": 0, "too_close_to_tell": 3}, "mean_difference": 0.567, "mean_absolute_difference_as_percent_of_the_mean_size": 4.6, "mean_absolute_difference_in_changes_between_members_as_percent_of_their_mean_size": null}, "r²SCAN-D4 against ωB97M-V": {"on_each_member's_sign": {"agree": 3, "disagree": 0}, "on_each_pair's_order": {"agree": 0, "disagree": 0, "too_close_to_tell": 3}, "mean_difference": -1.43, "mean_absolute_difference_as_percent_of_the_mean_size": 11.6, "mean_absolute_difference_in_changes_between_members_as_percent_of_their_mean_size": null}, "ωB97M(2) against ωB97M-V": {"on_each_member's_sign": {"agree": 3, "disagree": 0}, "on_each_pair's_order": {"agree": 0, "disagree": 0, "too_close_to_tell": 3}, "mean_difference": -1.13, "mean_absolute_difference_as_percent_of_the_mean_size": 9.2, "mean_absolute_difference_in_changes_between_members_as_percent_of_their_mean_size": null}, "CCSD(T) against ωB97M-V": {"on_each_member's_sign": {"agree": 3, "disagree": 0}, "on_each_pair's_order": {"agree": 0, "disagree": 0, "too_close_to_tell": 3}, "mean_difference": 0.3, "mean_absolute_difference_as_percent_of_the_mean_size": 3.5, "mean_absolute_difference_in_changes_between_members_as_percent_of_their_mean_size": null}}}]}